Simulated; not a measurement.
{"material": "amorphous SiO₂/largely crystalline HfO₂ with an oxide layer of 50% B and 50% In", "family": "dipole layers between amorphous silica and largely crystalline hafnia", "design": {"dopant": "B", "codopant": "In", "share": 50}, "added_cations_1e14_per_cm2": {"B": 3.63, "In": 3.63}, "method": "Learned potentials made this structure. NEP89 quenched the two films, and PET-MAD relaxed them, and then, with every mass set to 25 u, melted the middle of the stack at 5000 K, held it at 3200 K for 4.5 ps, cooled it to 1400 K in 9 ps and then to 100 K, and relaxed it. r²SCAN at 500 eV (PAW, Γ point, dipole correction) then relaxed it for up to 12 steps, towards 0.12 eV/Å. Atoms tagged 0 stayed where the potentials put them, and those tagged 2 moved as one body. The undoped stacks' and crystalline oxides' values were calculated beforehand in the DFT code, with the same PAW files. A threshold shift is the vacuum step of a blank, which is the same stack with a layer of HfO₂, less this stack's.", "check_against_measurements": "This method missed its check: for six elements, differences between mean shifts were 0.32 V off, where 0.25 was allowed and predicting no change gives 0.44. That supports a large change's direction, and not its size. The other quantities are unchecked. No measured shift was compared for B. No measured shift was compared for In.", "limits": "There is no silicon channel, gate metal or fixed charge, and the layer was put at the interface by hand. The potentials have no explicit long-range electrostatics. PET-MAD's energies favour large dipoles more than r²SCAN's do, so it probably exaggerates differences between layers. The slab's free faces can set its gap. The melt's height is fixed by an assumed volume for each oxide, which the added thickness mostly repeats.", "note": "This is one small glass. Its step scatters from glass to glass by 0.6 to 1.2 V, depending on the layer, so only the mean of many is a prediction. A state's shares are as the DFT code divides it among the atoms, and another division would give other shares.", "zero_of_the_shifts": "The blank only adds HfO₂ to HfO₂, which should shift nothing, yet its vacuum step lies 0.26 ± 0.05 V from that of the stack with no layer, for an unknown cause. So the zero of these shifts is unsure by about that much, and those from the blank were mostly more negative than the measured ones. This layer's mean shift is negative from the blank and positive from the stack with no layer, so the calculation doesn't show which way it moves a threshold.", "threshold_shift_of_all_cells_V": {"mean": -0.071, "standard_error": 0.074, "cells": 126, "mean_from_the_stack_with_no_layer": 0.189}, "r2SCAN": {"vacuum_step_hafnia_less_silica_eV": -0.121, "slab_gap_eV": 3.247, "highest_filled_state_shares": {"O": 0.95, "Si": 0.0, "Hf": 0.04, "In": 0.01, "B": 0.0}, "lowest_empty_state_shares": {"O": 0.55, "Si": 0.04, "Hf": 0.05, "In": 0.34, "B": 0.02}, "threshold_shift_V": -1.733, "largest_force_left_eV_per_angstrom": 0.077, "dopants": {"B": {"effective_coordination_number": 3.16, "oxygen_bond_angstrom": 1.399, "share_of_its_oxygens_on_Si": 0.08, "share_of_its_oxygens_on_Hf": 0.85}, "In": {"effective_coordination_number": 5.01, "oxygen_bond_angstrom": 2.143, "share_of_its_oxygens_on_Si": 0.22, "share_of_its_oxygens_on_Hf": 0.78}}, "Si_O_Si_bridges": 46, "oxygens_on_one_Si": 4, "O_O_bonds": 0}, "structure_from_the_learned_potentials": {"cell_angstrom": [10.5, 10.5, 29.0], "elements": "O O O O O O O O O O Si O O Si O Si O Si Si Si O O Si O Si Si O O O O O O O O O Si Si Si Si O O O O Si Si Si Si O O O O O O Si O Si Si Si O Si Si O O O Si O O O O O O O Hf O O Hf O O O Hf Hf O Hf O Hf Hf Hf Hf O Hf O O Hf O O O Hf Hf Hf O O O O O O O O O O O O Hf Hf O Hf Hf O O O Hf O O Hf O O O O O Hf O O O O O O Hf O O Hf O O O O Hf O O O O O In O O In In O O In O B O B B B O", "tags": "00000010100110011001011100111000000101111111001101010010101110101011111111121122221111221121212211222221111222121122121111112121212212212211222211111111111111111111", "positions_angstrom": [[5.554, 1.892, 6.333], [6.562, 4.452, 5.825], [10.26, 9.547, 7.77], [0.335, 1.472, 8.889], [4.855, 10.169, 7.697], [3.696, 0.195, 5.357], [9.732, 4.567, 11.793], [0.95, 10.071, 5.443], [1.398, 8.882, 12.662], [6.982, 8.707, 7.798], [5.445, 3.518, 6.627], [4.202, 7.555, 14.18], [4.537, 0.947, 11.977], [2.313, 3.588, 6.261], [0.058, 5.784, 8.036], [3.763, 6.665, 9.699], [3.201, 3.311, 11.863], [0.138, 5.9, 6.421], [1.889, 1.726, 8.493], [4.69, 7.568, 12.632], [4.656, 7.613, 8.602], [2.242, 6.837, 9.148], [0.602, 8.068, 13.854], [8.062, 3.823, 9.74], [2.177, 0.62, 5.817], [10.296, 10.442, 9.099], [7.218, 4.212, 12.158], [1.876, 0.922, 12.128], [8.861, 2.137, 11.578], [8.821, 9.131, 5.74], [3.919, 3.954, 6.169], [5.776, 3.847, 8.217], [0.394, 7.495, 6.072], [2.238, 0.575, 7.425], [6.264, 9.827, 5.557], [5.618, 10.291, 11.539], [7.304, 8.705, 6.185], [3.203, 1.79, 12.495], [0.926, 5.911, 9.408], [10.413, 6.77, 13.169], [8.836, 0.089, 9.81], [6.34, 5.72, 10.192], [3.884, 7.244, 11.244], [2.857, 3.764, 10.317], [7.601, 5.665, 6.267], [6.919, 4.729, 9.021], [8.632, 0.567, 11.362], [5.354, 9.011, 12.471], [7.612, 5.646, 7.889], [3.87, 4.993, 9.839], [9.173, 5.46, 5.82], [9.842, 10.396, 12.2], [2.057, 3.175, 7.808], [10.387, 9.056, 6.228], [0.871, 9.844, 10.195], [5.102, 0.3, 6.213], [6.865, 5.742, 11.738], [5.566, 8.991, 8.563], [1.404, 4.484, 10.072], [0.91, 10.158, 11.8], [8.501, 3.642, 11.304], [7.103, 7.134, 5.73], [5.775, 6.326, 12.765], [1.957, 2.213, 5.394], [9.749, 6.191, 11.835], [1.336, 4.87, 5.911], [5.632, 9.701, 10.026], [8.188, 6.675, 11.803], [10.285, 1.452, 17.604], [10.498, 6.681, 10.494], [2.856, 2.174, 9.747], [7.139, 0.248, 11.871], [5.703, 9.566, 20.089], [1.938, 0.162, 15.074], [4.849, 2.631, 17.628], [1.321, 7.062, 22.111], [1.404, 7.279, 20.001], [8.991, 9.8, 16.86], [8.32, 5.697, 23.587], [10.071, 4.397, 23.216], [4.823, 1.813, 22.114], [4.823, 5.694, 23.583], [8.856, 0.241, 18.635], [8.174, 6.889, 20.006], [0.722, 3.34, 17.183], [6.49, 5.99, 19.417], [6.569, 9.646, 23.213], [6.574, 4.401, 23.214], [5.785, 1.581, 15.145], [6.511, 2.56, 19.044], [6.569, 8.174, 21.821], [7.401, 7.23, 15.444], [1.32, 1.812, 22.115], [8.76, 0.968, 14.853], [1.32, 8.502, 23.636], [8.319, 0.444, 23.59], [3.136, 4.258, 19.748], [10.429, 0.358, 15.845], [10.069, 9.648, 23.214], [3.072, 2.923, 21.829], [10.071, 2.924, 21.828], [8.318, 8.503, 23.633], [4.824, 3.254, 23.64], [1.941, 10.199, 17.786], [2.353, 2.486, 19.258], [7.345, 1.573, 17.583], [0.901, 4.745, 15.858], [4.817, 0.444, 23.586], [10.071, 8.173, 21.824], [3.071, 8.175, 21.824], [2.363, 4.917, 18.118], [8.32, 7.062, 22.109], [2.404, 8.464, 18.6], [3.989, 9.712, 19.113], [4.82, 7.062, 22.109], [3.072, 4.397, 23.216], [5.129, 7.409, 19.986], [1.322, 5.693, 23.584], [2.632, 2.199, 16.492], [4.468, 3.111, 15.744], [1.721, 7.609, 14.913], [3.499, 7.694, 17.077], [2.112, 6.137, 16.387], [0.754, 2.154, 15.209], [8.322, 3.254, 23.64], [8.125, 1.7, 19.999], [10.068, 5.645, 21.628], [5.024, 1.376, 19.907], [8.321, 1.811, 22.116], [5.102, 4.386, 19.608], [1.32, 3.251, 23.643], [3.063, 0.396, 21.629], [3.812, 5.065, 15.675], [3.071, 5.646, 21.63], [10.066, 0.395, 21.63], [3.472, 1.059, 18.24], [4.82, 8.502, 23.637], [6.568, 0.396, 21.63], [10.007, 7.245, 19.018], [3.159, 2.093, 14.149], [1.318, 0.443, 23.588], [6.572, 5.646, 21.626], [6.574, 2.924, 21.826], [3.069, 9.649, 23.214], [7.68, 4.31, 18.714], [6.251, 4.093, 15.379], [0.962, 7.376, 17.543], [9.917, 9.152, 19.235], [10.133, 4.566, 18.605], [7.987, 9.312, 15.134], [6.431, 6.447, 17.408], [6.006, 9.685, 15.135], [5.561, 6.144, 15.342], [7.685, 2.517, 15.716], [9.056, 3.717, 16.785], [7.095, 9.66, 18.898], [3.291, 9.075, 15.493], [8.796, 6.905, 17.39], [7.624, 6.877, 16.791], [10.036, 9.038, 14.584], [2.087, 1.626, 15.198], [8.928, 4.248, 18.055], [5.466, 0.327, 15.602], [4.382, 0.168, 16.452]]}, "structure_after_r2SCAN": {"cell_angstrom": [10.5, 10.5, 29.0], "elements": "O O O O O O O O O O Si O O Si O Si O Si Si Si O O Si O Si Si O O O O O O O O O Si Si Si Si O O O O Si Si Si Si O O O O O O Si O Si Si Si O Si Si O O O Si O O O O O O O Hf O O Hf O O O Hf Hf O Hf O Hf Hf Hf Hf O Hf O O Hf O O O Hf Hf Hf O O O O O O O O O O O O Hf Hf O Hf Hf O O O Hf O O Hf O O O O O Hf O O O O O O Hf O O Hf O O O O Hf O O O O O In O O In In O O In O B O B B B O", "tags": "00000010100110011001011100111000000101111111001101010010101110101011111111121122221111221121212211222221111222121122121111112121212212212211222211111111111111111111", "positions_angstrom": [[5.554, 1.892, 6.333], [6.562, 4.452, 5.825], [10.26, 9.547, 7.77], [0.335, 1.472, 8.889], [4.855, 10.169, 7.697], [3.696, 0.195, 5.357], [9.716, 4.451, 11.684], [0.95, 10.071, 5.443], [1.404, 8.718, 12.55], [6.982, 8.707, 7.798], [5.445, 3.518, 6.627], [4.132, 7.4, 14.131], [4.593, 0.909, 11.913], [2.313, 3.588, 6.261], [0.058, 5.784, 8.036], [3.762, 6.64, 9.673], [3.208, 3.241, 11.837], [0.138, 5.9, 6.421], [1.889, 1.726, 8.493], [4.646, 7.478, 12.613], [4.656, 7.613, 8.602], [2.245, 6.809, 9.113], [0.619, 7.877, 13.735], [8.023, 3.751, 9.695], [2.177, 0.62, 5.817], [10.296, 10.442, 9.099], [7.193, 4.142, 12.116], [1.939, 0.785, 12.007], [8.781, 2.05, 11.572], [8.821, 9.131, 5.74], [3.919, 3.954, 6.169], [5.776, 3.847, 8.217], [0.394, 7.495, 6.072], [2.238, 0.575, 7.425], [6.264, 9.827, 5.557], [5.64, 10.207, 11.548], [7.304, 8.705, 6.185], [3.221, 1.691, 12.413], [0.936, 5.888, 9.398], [10.505, 6.531, 13.095], [8.838, 0.052, 9.808], [6.361, 5.718, 10.187], [3.852, 7.184, 11.215], [2.878, 3.741, 10.307], [7.601, 5.665, 6.267], [6.919, 4.729, 9.021], [8.644, 0.47, 11.38], [5.288, 8.93, 12.445], [7.612, 5.646, 7.889], [3.885, 4.964, 9.811], [9.173, 5.46, 5.82], [9.905, 10.341, 12.162], [2.057, 3.175, 7.808], [10.387, 9.056, 6.228], [0.882, 9.775, 10.127], [5.102, 0.3, 6.213], [6.87, 5.685, 11.739], [5.566, 8.991, 8.563], [1.426, 4.467, 10.067], [0.947, 10.036, 11.738], [8.456, 3.549, 11.257], [7.103, 7.134, 5.73], [5.754, 6.253, 12.73], [1.957, 2.213, 5.394], [9.749, 6.063, 11.783], [1.336, 4.87, 5.911], [5.666, 9.671, 10.02], [8.204, 6.595, 11.839], [10.268, 1.122, 17.439], [10.467, 6.63, 10.457], [2.885, 2.158, 9.714], [7.181, 0.065, 11.909], [5.686, 9.147, 19.895], [1.878, -0.068, 14.906], [4.77, 2.305, 17.503], [1.278, 6.622, 21.91], [1.364, 6.824, 19.823], [8.961, 9.498, 16.662], [8.278, 5.257, 23.386], [10.028, 3.957, 23.014], [4.781, 1.373, 21.913], [4.781, 5.254, 23.382], [8.849, -0.132, 18.452], [8.126, 6.491, 19.801], [0.672, 3.055, 17.002], [6.438, 5.594, 19.228], [6.526, 9.206, 23.012], [6.531, 3.961, 23.013], [5.709, 1.311, 14.977], [6.468, 2.18, 18.88], [6.527, 7.733, 21.62], [7.364, 6.943, 15.268], [1.277, 1.371, 21.914], [8.678, 0.7, 14.661], [1.277, 8.062, 23.435], [8.276, 0.004, 23.389], [3.083, 3.876, 19.566], [10.352, 0.117, 15.638], [10.026, 9.208, 23.013], [3.029, 2.483, 21.628], [10.028, 2.483, 21.626], [8.275, 8.063, 23.432], [4.782, 2.814, 23.439], [1.955, 9.788, 17.575], [2.288, 2.1, 19.126], [7.274, 1.224, 17.395], [0.828, 4.471, 15.68], [4.775, 0.004, 23.385], [10.028, 7.733, 21.623], [3.028, 7.734, 21.623], [2.308, 4.513, 17.91], [8.278, 6.621, 21.907], [2.39, 8.07, 18.488], [3.963, 9.337, 18.946], [4.777, 6.622, 21.908], [3.029, 3.957, 23.015], [5.072, 7.001, 19.784], [1.279, 5.253, 23.383], [2.542, 1.91, 16.368], [4.4, 2.828, 15.632], [1.682, 7.413, 14.836], [3.495, 7.322, 16.974], [2.062, 5.823, 16.212], [0.689, 1.919, 15.033], [8.279, 2.814, 23.439], [8.086, 1.3, 19.808], [10.026, 5.205, 21.427], [4.99, 0.98, 19.726], [8.278, 1.371, 21.914], [5.049, 4.009, 19.444], [1.278, 2.811, 23.442], [3.021, -0.044, 21.428], [3.76, 4.784, 15.487], [3.028, 5.206, 21.428], [10.024, -0.045, 21.429], [3.422, 0.699, 18.111], [4.778, 8.062, 23.436], [6.525, -0.044, 21.428], [9.97, 6.851, 18.844], [3.116, 1.908, 14.053], [1.275, 0.003, 23.387], [6.53, 5.206, 21.425], [6.531, 2.484, 21.625], [3.027, 9.209, 23.013], [7.621, 3.932, 18.53], [6.172, 3.822, 15.248], [0.954, 7.015, 17.401], [9.908, 8.774, 19.035], [10.059, 4.273, 18.43], [7.941, 9.011, 14.958], [6.435, 6.131, 17.236], [5.988, 9.413, 15.062], [5.495, 5.893, 15.239], [7.603, 2.233, 15.552], [9.012, 3.382, 16.611], [7.081, 9.276, 18.717], [3.185, 8.839, 15.504], [8.806, 6.569, 17.174], [7.624, 6.565, 16.603], [9.986, 8.81, 14.384], [2.015, 1.38, 15.071], [8.866, 3.909, 17.876], [5.429, 0.06, 15.47], [4.336, -0.086, 16.314]]}, "run_times": ["melt and quench of 2 cells with the learned potential PET-MAD, 64 runs (164 atoms): 2,041 to 6,182 s each on 4 vCPUs (AMD EPYC, Intel Xeon).", "r²SCAN relaxation, 128 runs (164 atoms): 115 to 1,090 s each on 16 vCPUs (AMD EPYC, Intel Xeon).", "HSE06 single point, 4 runs (164 atoms): 442 to 849 s each on 16 vCPUs (AMD EPYC, Intel Xeon)."]}